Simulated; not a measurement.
{"formula": "NiPd2Sn4", "space_group": "R-3m", "property": "plasma frequency and Fermi velocity", "method": {"name": "r²SCAN", "program": "The DFT code and BoltzTraP2 26.3.1", "known_error": "In our tests on 28 metals, its plasma frequencies missed the measured ones by 13% in the median and were mostly too high, most of all in the magnets Fe and FeSn, at 1.7 and 2.6 times the measured."}, "notes": ["BoltzTraP2 interpolated the bands from 169 irreducible k-points. The sums over the Fermi surface are at 300 K, without spin–orbit coupling. The plasma frequency is Drude's, unscreened. All electrons are taken to have one mean free path λ, which isn't calculated. Correlations that make electrons heavier are left out."], "values": {"plasma_frequency_eV": 6.32, "rms_fermi_velocity_1e5_m_per_s": 9.64, "resistivity_times_mean_free_path_1e-16_ohm_m2": 12.0, "lowest_plasma_frequency_eV": 4.53, "highest_plasma_frequency_eV": 7.05, "resistivity_times_mean_free_path_along_best_axis_1e-16_ohm_m2": 9.75, "resistivity_times_mean_free_path_along_worst_axis_1e-16_ohm_m2": 22.8}, "structure": {"cell": {"a": 4.21, "c": 27.664}, "sites": [["Ni", "3a", 0, 0, 0], ["Pd", "6c", 0, 0, 0.0938], ["Sn", "6c", 0, 0, 0.1995], ["Sn", "6c", 0, 0, 0.3739]], "relaxed_in": "r²SCAN", "starting_structure": "a calculated one from the Alexandria database"}, "ground_state": {"method": "r²SCAN", "program": "dft", "energy_above_hull_meV_per_atom": 34, "magnetic_order": "none"}, "notes_on_the_results": {"notes": ["The plasma frequency is 7.05 eV in the ab plane and 4.53 along c, with a root mean square of 6.32. On their own k-mesh, these sums have 0.33 states per eV and atom at the Fermi level.", "The resistivity times λ is 9.75 × 10⁻¹⁶ Ω m² in the ab plane and 22.8 along c, with a harmonic mean of 12.0."]}, "run_times": {"this_property": ["r²SCAN single point with band energies, 2 runs (7 atoms, 392 k-points): 14 s (bands at 66 k-points) and 20 s (bands at 169 k-points) on 4 vCPUs (AMD EPYC).", "r²SCAN single point with band energies (7 atoms, 392 k-points, bands at 320 k-points): 11 s on 16 vCPUs (Intel Xeon).", "BoltzTraP2, band interpolation and Boltzmann transport, 2 runs (7 atoms, 6 bands): 12 s (169 irreducible k-points) and 13 s (66 irreducible k-points) on 4 vCPUs (AMD EPYC).", "Together these used 6.9 vCPU-minutes."]}}